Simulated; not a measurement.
{"material": "IrGe on GaAs(110)", "family": "semiconductors under one contact", "design": {"semiconductor": "GaAs", "face": "(110)", "contact": "IrGe"}, "name": "IrGe on GaAs(110)", "semiconductor": "GaAs", "semiconductor_face": "(110)", "contact": "IrGe", "contact_structure": "MnP type", "contact_space_group": "Pnma", "spin": "none, so any magnetic order is left out", "terminating_element": null, "segregated_element": null, "method": "Periodic cells of alternating semiconductor and contact, each with two interfaces and its own orientation of the contact, which takes the strain. The learned potential PET-MAD chose each cell's endings and arrangement. Our DFT code then relaxed all but the semiconductor's middle in r²SCAN (PAW, 480 eV). A barrier joins r²SCAN's Fermi level to the bulk's HSE06 band edges through the electrostatic potential in that middle, with spin–orbit coupling in the valence edge. It and the interface energy are means of the cell's two interfaces. The interface energy is against the bulk semiconductor and the strained contact, whose strain energy is the learned potential's, at the chemical potentials given, which are in the middle of any range that is left free, and against the pure element for any added atoms. That with no reservoir has each cell at the potentials that favour it least, of those that the two crystals allow. A relaxation has settled once its forces are under 0.12 eV/Å and the next step promises under 0.03 eV, or once they are under 0.35 eV/Å and two steps have gained under 0.03 eV.", "check_against_measurements": {"summary": "The calculated electron barriers were compared with 84 published values, for cleanly laid metals and a few silicides on 16 semiconductors, and their difference between two semiconductors under one contact was 0.42 eV off (root mean square), or 0.38 eV without two partly finished cases. Diamond, SiC, GaN and ZnO were then set aside, as their barriers had been 0.6 to 1.2 eV off in separate checks of changing the contact, and on the other eleven it was 0.30 eV off, against 0.58 eV for predicting none, with barriers that were 0.16 eV too low on average, and nearly 0.4 eV on ZnS, ZnTe and CdTe. The difference between two contacts on one III–V crystal was worse than predicting none, and so was that between two nitrides or other such compounds on Si or Ge. On Ge, counting a later comparison, six of the seven contacts that were calculated under 0.35 eV measure 0.49 to 0.60. The ordered alloys, InAs, GaSb, AlSb, AlP, BP, BAs, BeTe, CdSe, the polar faces of CdS, compound contacts on any of these but Si and Ge, hole barriers, interface energies and the effect of changing the face are unchecked.", "properties": {"electron barrier": {"bar": "missed, with an error in a change of 0.42 eV, against a bar of 0.40 and 1.50 for predicting no change, once two partly finished cases are counted", "least_change_taken_as_resolved": "0.45 eV"}}, "failed": {"a barrier's change between two contacts on one III–V crystal": "an error in a change of 0.22 eV, against a bar of 0.40 and 0.17 for predicting no change", "a barrier's change between two nitrides or other such compounds on Si or Ge": "an error in a change of 0.36 eV, against a bar of 0.40 and 0.26 for predicting no change"}}, "notes": ["arsenic's chemical potential is against its layers as r²SCAN relaxed them, which lie much further apart than in grey arsenic", "every interface is clean and at 0 K; the search lets the outer 3 to 4 Å of each crystal mix, which for a reactive metal can take up most or all of the contact, as that may be only 11 Å thick", "the search is short and can miss the lowest arrangement, and the barriers have no image lowering or band bending", "the k-mesh is shifted to leave out the zone's centre, so states at a band's very edge aren't sampled; a negative barrier means that the Fermi level lies in the band, and its size is rough", "VASP supplied the band edges' small steps from the k-mesh to the true extrema, and the spin–orbit shift"], "caution": "Some of these results are doubtful; see the notes after them.", "electron_barrier_eV": 0.72, "hole_barrier_eV": 0.51, "hse06_band_gap_eV": 1.23, "interface_energy_J_per_m2": 0.89, "interface_energy_with_no_reservoir_J_per_m2": 1.01, "values_are": "means over the cells", "cells_without_a_result": 0, "barrier_standard_error_eV": 0.07, "barrier_standard_error_is": "from the 0.14 eV by which such a contact's cells usually scatter", "chemical_potentials_against_the_elements_eV": {"Ga": -0.45, "As": -0.45, "Ir": -0.33, "Ge": -0.33}, "cells": [{"contact_face": "(010)", "contact_strains_percent": [1.8, -4.3], "area_angstrom2": 68.2, "formula": "As39Ga39Ge36Ir34", "electron_barrier_eV": 0.64, "hole_barrier_eV": 0.58, "interface_energy_J_per_m2": 0.94, "k_mesh": [6, 2, 1], "largest_force_eV_per_angstrom": 0.1, "relaxation_settled": true, "thickest_mixed_layer_angstrom": 0.0, "contact_atoms": 70, "contact_atoms_over_3.6_angstrom_from_the_semiconductors": 52, "structure_from_the_learned_potential": {"lattice_angstrom": [[0.0, 5.671, 0.0], [-12.029, 0.0, 0.0], [-0.802, -2.721, 42.588]], "species": ["Ge", "Ir", "Ge", "Ge", "Ir", "Ir", "Ge", "Ir", "Ge", "Ir", "Ge", "Ir", "Ir", "Ge", "Ge", "As", "Ga", "As", "Ga", "Ga", "As", "As", "As", "As", "Ga", "Ga", "Ga", "Ga", "Ga", "Ga", "As", "As", "As", "Ga", "As", "Ga", "As", "Ga", "As", "Ga", "As", "Ga", "As", "Ga", "As", "Ga", "As", "Ga", "As", "Ga", "As", "Ga", "As", "Ga", "As", "Ga", "As", "Ga", "As", "Ga", "As", "Ga", "As", "Ga", "As", "Ga", "As", "Ga", "As", "Ga", "As", "Ga", "As", "Ga", "As", "As", "As", "As", "Ga", "Ga", "Ga", "Ga", "Ga", "As", "Ga", "As", "As", "As", "Ga", "As", "Ga", "Ga", "As", "Ge", "Ir", "Ge", "Ir", "Ge", "Ir", "Ge", "Ge", "Ir", "Ir", "Ge", "Ir", "Ir", "Ge", "Ge", "Ir", "Ir", "Ir", "Ir", "Ge", "Ge", "Ge", "Ge", "Ge", "Ge", "Ge", "Ge", "Ir", "Ir", "Ir", "Ir", "Ir", "Ir", "Ir", "Ir", "Ge", "Ge", "Ge", "Ge", "Ge", "Ge", "Ge", "Ge", "Ir", "Ir", "Ir", "Ir", "Ir", "Ir", "Ir", "Ir", "Ge", "Ge", "Ge", "Ge"], "cartesian_positions_angstrom": [[-7.51, 5.315, -15.93], [-9.75, 0.762, -15.899], [-5.506, 2.448, -15.813], [-11.583, 2.404, -15.763], [-3.188, 3.578, -15.776], [-9.339, 3.594, -15.799], [-1.38, 5.282, -15.739], [-3.756, 0.746, -15.729], [-2.209, 1.903, -14.229], [-6.814, 3.63, -14.058], [-4.55, 4.78, -14.042], [-0.046, 0.734, -13.969], [-6.427, 0.792, -13.976], [-8.692, 2.013, -13.95], [-10.077, 4.957, -13.928], [-7.95, 5.132, -12.546], [-10.68, 2.218, -12.414], [-0.055, 4.496, -12.194], [-5.735, 2.442, -12.159], [-1.867, 2.806, -11.961], [-3.916, 4.104, -11.807], [-10.068, 1.475, -10.084], [-1.935, 1.379, -9.991], [-6.024, 1.421, -9.978], [-8.057, 5.74, -10.073], [-11.961, 5.622, -9.991], [-4.004, 5.697, -9.959], [-10.028, 2.826, -8.034], [-1.992, 2.822, -8.014], [-6.016, 2.87, -8.005], [-8.036, 4.266, -8.077], [-12.022, 4.226, -8.0], [-3.992, 4.247, -7.992], [0.0, 0.0, -6.015], [-2.005, 1.418, -6.015], [-8.019, 0.0, -6.015], [-10.024, 1.418, -6.015], [-4.01, 0.0, -6.015], [-6.015, 1.418, -6.015], [-10.024, 2.835, -4.01], [0.0, 4.253, -4.01], [-6.015, 2.835, -4.01], [-8.019, 4.253, -4.01], [-2.005, 2.835, -4.01], [-4.01, 4.253, -4.01], [-8.019, 0.0, -2.005], [-10.024, 1.418, -2.005], [-4.01, 0.0, -2.005], [-6.015, 1.418, -2.005], [0.0, 0.0, -2.005], [-2.005, 1.418, -2.005], [-6.015, 2.835, 0.0], [-8.019, 4.253, 0.0], [-2.005, 2.835, 0.0], [-4.01, 4.253, 0.0], [-10.024, 2.835, 0.0], [-12.029, 4.253, 0.0], [-4.01, 0.0, 2.005], [-6.015, 1.418, 2.005], [0.0, 0.0, 2.005], [-2.005, 1.418, 2.005], [-8.019, 0.0, 2.005], [-10.024, 1.418, 2.005], [-2.005, 2.835, 4.01], [-4.01, 4.253, 4.01], [-10.024, 2.835, 4.01], [-12.029, 4.253, 4.01], [-6.015, 2.835, 4.01], [-8.019, 4.253, 4.01], [0.0, 0.0, 6.015], [-2.005, 1.418, 6.015], [-8.019, 0.0, 6.015], [-10.024, 1.418, 6.015], [-4.01, 0.0, 6.015], [-6.015, 1.418, 6.015], [-8.018, 4.217, 7.98], [-4.015, 4.248, 8.004], [-0.002, 4.271, 8.085], [-6.001, 2.829, 8.005], [-10.031, 2.857, 8.004], [-2.017, 2.835, 8.031], [-8.075, 5.667, 9.916], [-4.037, 5.582, 10.058], [-6.051, 1.364, 9.961], [-11.983, 5.78, 10.064], [-2.038, 1.384, 10.026], [-9.965, 1.513, 10.04], [-4.25, 3.97, 11.945], [-6.45, 2.563, 12.05], [-7.887, 4.626, 12.145], [-2.257, 2.496, 12.182], [-9.319, 2.259, 12.354], [-11.938, 5.238, 12.529], [-9.741, 5.069, 13.841], [-7.67, 0.956, 13.834], [-11.225, 2.102, 13.949], [-1.448, 0.875, 13.973], [-3.319, 4.864, 14.018], [-1.049, 3.715, 13.994], [-5.549, 2.031, 14.375], [-6.432, 5.419, 15.707], [-10.491, 3.709, 15.741], [-3.994, 0.848, 15.773], [-8.254, 2.526, 15.727], [-4.596, 3.711, 15.828], [-10.043, 0.861, 15.828], [-2.277, 2.587, 15.83], [-0.285, 5.406, 15.881], [-1.56, 0.865, 17.656], [-7.591, 0.849, 17.673], [-0.973, 3.693, 17.627], [-7.021, 3.674, 17.496], [-11.283, 1.93, 17.646], [-5.296, 1.876, 17.637], [-9.298, 4.754, 17.644], [-3.282, 4.785, 17.654], [-0.272, 5.463, 19.479], [-6.29, 5.438, 19.45], [-2.27, 2.637, 19.463], [-8.266, 2.655, 19.426], [-10.014, 0.867, 19.475], [-3.998, 0.858, 19.478], [-10.567, 3.696, 19.454], [-4.578, 3.676, 19.422], [-1.566, 0.839, 21.299], [-7.568, 0.849, 21.261], [-1.006, 3.684, 21.29], [-7.008, 3.68, 21.278], [-11.302, 1.916, 21.286], [-5.27, 1.916, 21.299], [-9.303, 4.749, 21.287], [-3.309, 4.746, 21.275], [-0.309, 5.472, 23.144], [-6.306, 5.488, 23.103], [-2.292, 2.615, 23.104], [-8.293, 2.616, 23.094], [-10.029, 0.859, 23.114], [-4.004, 0.848, 23.151], [-10.586, 3.697, 23.103], [-4.572, 3.701, 23.108], [-1.58, 0.832, 25.049], [-7.57, 0.861, 24.965], [-1.014, 3.678, 24.898], [-6.988, 3.705, 24.901], [-11.332, 1.92, 24.899], [-5.26, 1.953, 24.954], [-9.29, 4.777, 24.9], [-3.304, 4.722, 24.971]]}, "structure_relaxed_in_r2scan": {"lattice_angstrom": [[0.0, 5.671, 0.0], [-12.029, 0.0, 0.0], [-0.838, -2.727, 42.531]], "species": ["Ge", "Ir", "Ge", "Ge", "Ir", "Ir", "Ge", "Ir", "Ge", "Ir", "Ge", "Ir", "Ir", "Ge", "Ge", "As", "Ga", "As", "Ga", "Ga", "As", "As", "As", "As", "Ga", "Ga", "Ga", "Ga", "Ga", "Ga", "As", "As", "As", "Ga", "As", "Ga", "As", "Ga", "As", "Ga", "As", "Ga", "As", "Ga", "As", "Ga", "As", "Ga", "As", "Ga", "As", "Ga", "As", "Ga", "As", "Ga", "As", "Ga", "As", "Ga", "As", "Ga", "As", "Ga", "As", "Ga", "As", "Ga", "As", "Ga", "As", "Ga", "As", "Ga", "As", "As", "As", "As", "Ga", "Ga", "Ga", "Ga", "Ga", "As", "Ga", "As", "As", "As", "Ga", "As", "Ga", "Ga", "As", "Ge", "Ir", "Ge", "Ir", "Ge", "Ir", "Ge", "Ge", "Ir", "Ir", "Ge", "Ir", "Ir", "Ge", "Ge", "Ir", "Ir", "Ir", "Ir", "Ge", "Ge", "Ge", "Ge", "Ge", "Ge", "Ge", "Ge", "Ir", "Ir", "Ir", "Ir", "Ir", "Ir", "Ir", "Ir", "Ge", "Ge", "Ge", "Ge", "Ge", "Ge", "Ge", "Ge", "Ir", "Ir", "Ir", "Ir", "Ir", "Ir", "Ir", "Ir", "Ge", "Ge", "Ge", "Ge"], "cartesian_positions_angstrom": [[-7.524, 5.336, -15.937], [-9.748, 0.729, -15.907], [-5.472, 2.463, -15.761], [-11.571, 2.403, -15.688], [-3.172, 3.566, -15.765], [-9.345, 3.57, -15.786], [-1.391, 5.269, -15.705], [-3.766, 0.737, -15.729], [-2.223, 1.885, -14.235], [-6.842, 3.636, -14.088], [-4.561, 4.773, -14.062], [-0.082, 0.721, -13.913], [-6.448, 0.78, -13.967], [-8.722, 2.02, -13.89], [-10.085, 4.954, -13.914], [-7.993, 5.13, -12.521], [-10.7, 2.188, -12.386], [-0.022, 4.481, -12.168], [-5.79, 2.494, -12.164], [-1.854, 2.84, -11.966], [-3.925, 4.116, -11.818], [-10.055, 1.48, -10.054], [-1.931, 1.383, -10.004], [-6.026, 1.421, -9.989], [-8.055, 5.733, -10.065], [-11.947, 5.629, -9.98], [-4.0, 5.704, -9.965], [-10.027, 2.832, -8.022], [-1.992, 2.821, -8.02], [-6.016, 2.87, -8.008], [-8.033, 4.268, -8.071], [-12.027, 4.227, -7.993], [-3.992, 4.251, -7.999], [0.0, 0.0, -6.015], [-2.005, 1.418, -6.015], [-8.019, 0.0, -6.015], [-10.024, 1.418, -6.015], [-4.01, 0.0, -6.015], [-6.015, 1.418, -6.015], [-10.024, 2.835, -4.01], [0.0, 4.253, -4.01], [-6.015, 2.835, -4.01], [-8.019, 4.253, -4.01], [-2.005, 2.835, -4.01], [-4.01, 4.253, -4.01], [-8.019, 0.0, -2.005], [-10.024, 1.418, -2.005], [-4.01, 0.0, -2.005], [-6.015, 1.418, -2.005], [0.0, 0.0, -2.005], [-2.005, 1.418, -2.005], [-6.015, 2.835, 0.0], [-8.019, 4.253, 0.0], [-2.005, 2.835, 0.0], [-4.01, 4.253, 0.0], [-10.024, 2.835, 0.0], [-12.029, 4.253, 0.0], [-4.01, 0.0, 2.005], [-6.015, 1.418, 2.005], [0.0, 0.0, 2.005], [-2.005, 1.418, 2.005], [-8.019, 0.0, 2.005], [-10.024, 1.418, 2.005], [-2.005, 2.835, 4.01], [-4.01, 4.253, 4.01], [-10.024, 2.835, 4.01], [-12.029, 4.253, 4.01], [-6.015, 2.835, 4.01], [-8.019, 4.253, 4.01], [0.0, 0.0, 6.015], [-2.005, 1.418, 6.015], [-8.019, 0.0, 6.015], [-10.024, 1.418, 6.015], [-4.01, 0.0, 6.015], [-6.015, 1.418, 6.015], [-8.012, 4.216, 7.973], [-4.012, 4.248, 8.009], [-0.003, 4.272, 8.086], [-5.999, 2.826, 8.011], [-10.03, 2.861, 7.999], [-2.012, 2.83, 8.042], [-8.092, 5.666, 9.908], [-4.045, 5.581, 10.066], [-6.058, 1.364, 9.968], [-11.977, 5.769, 10.072], [-2.034, 1.375, 10.046], [-9.976, 1.517, 10.022], [-4.248, 3.982, 11.976], [-6.471, 2.572, 12.056], [-7.89, 4.62, 12.127], [-2.221, 2.528, 12.201], [-9.296, 2.232, 12.348], [-11.872, 5.252, 12.535], [-9.696, 5.057, 13.844], [-7.624, 0.956, 13.817], [-11.198, 2.108, 13.902], [-1.43, 0.872, 13.988], [-3.304, 4.851, 14.064], [-1.021, 3.728, 14.012], [-5.528, 2.014, 14.397], [-6.414, 5.394, 15.698], [-10.489, 3.7, 15.75], [-3.968, 0.842, 15.792], [-8.261, 2.538, 15.672], [-4.62, 3.696, 15.849], [-10.038, 0.852, 15.836], [-2.3, 2.617, 15.809], [-0.262, 5.43, 15.908], [-1.553, 0.876, 17.649], [-7.57, 0.85, 17.649], [-0.982, 3.698, 17.587], [-7.067, 3.672, 17.478], [-11.289, 1.941, 17.631], [-5.308, 1.872, 17.629], [-9.306, 4.775, 17.639], [-3.265, 4.798, 17.654], [-0.286, 5.452, 19.456], [-6.316, 5.428, 19.443], [-2.272, 2.616, 19.44], [-8.263, 2.635, 19.408], [-10.034, 0.873, 19.453], [-4.037, 0.857, 19.482], [-10.558, 3.706, 19.438], [-4.578, 3.67, 19.368], [-1.538, 0.852, 21.291], [-7.558, 0.862, 21.274], [-1.028, 3.699, 21.258], [-7.039, 3.693, 21.258], [-11.29, 1.946, 21.273], [-5.269, 1.944, 21.294], [-9.323, 4.773, 21.265], [-3.32, 4.778, 21.239], [-0.323, 5.451, 23.136], [-6.317, 5.458, 23.103], [-2.278, 2.593, 23.084], [-8.288, 2.616, 23.081], [-10.042, 0.866, 23.09], [-4.023, 0.842, 23.161], [-10.587, 3.702, 23.094], [-4.54, 3.705, 23.067], [-1.554, 0.83, 25.033], [-7.569, 0.868, 24.989], [-1.046, 3.673, 24.905], [-7.015, 3.714, 24.888], [-11.34, 1.928, 24.853], [-5.286, 1.974, 24.908], [-9.301, 4.796, 24.878], [-3.302, 4.721, 24.945]]}}, {"contact_face": "(101)", "contact_strains_percent": [5.7, -4.5], "area_angstrom2": 90.9, "formula": "As51Ga54Ge48Ir48", "electron_barrier_eV": 0.74, "hole_barrier_eV": 0.49, "interface_energy_J_per_m2": 0.84, "rough_electron_barriers_at_the_semiconductors_upper_and_lower_faces_from_the_field_in_its_middle_eV": [0.9, 0.57], "k_mesh": [4, 2, 1], "largest_force_eV_per_angstrom": 0.113, "relaxation_settled": true, "thickest_mixed_layer_angstrom": 0.0, "contact_atoms": 96, "contact_atoms_over_3.6_angstrom_from_the_semiconductors": 67, "structure_from_the_learned_potential": {"lattice_angstrom": [[8.019, 0.0, 0.0], [0.0, 11.341, 0.0], [3.667, -3.321, 42.903]], "species": ["Ir", "Ir", "Ir", "Ir", "Ir", "Ir", "Ge", "Ge", "Ge", "Ge", "Ge", "Ge", "Ge", "Ge", "Ge", "Ge", "Ge", "Ge", "Ir", "Ir", "Ir", "Ir", "Ir", "Ir", "Ga", "Ga", "Ga", "Ga", "As", "As", "As", "As", "Ga", "As", "As", "As", "As", "Ga", "Ga", "Ga", "Ga", "Ga", "Ga", "Ga", "Ga", "As", "As", "As", "As", "Ga", "As", "Ga", "As", "Ga", "As", "Ga", "As", "Ga", "As", "Ga", "As", "Ga", "As", "Ga", "As", "Ga", "As", "Ga", "As", "Ga", "As", "Ga", "As", "Ga", "As", "Ga", "As", "Ga", "As", "Ga", "As", "Ga", "As", "Ga", "As", "Ga", "As", "Ga", "As", "Ga", "As", "Ga", "As", "Ga", "As", "Ga", "As", "Ga", "As", "Ga", "As", "Ga", "As", "Ga", "As", "As", "As", "As", "As", "Ga", "Ga", "Ga", "Ga", "Ga", "Ga", "Ga", "Ga", "As", "As", "As", "As", "As", "As", "Ga", "Ga", "As", "Ga", "Ga", "Ga", "Ir", "Ir", "Ir", "Ir", "Ir", "Ge", "Ge", "Ir", "Ge", "Ge", "Ge", "Ge", "Ge", "Ge", "Ge", "Ge", "Ge", "Ir", "Ir", "Ge", "Ir", "Ir", "Ir", "Ir", "Ir", "Ir", "Ir", "Ir", "Ir", "Ir", "Ge", "Ge", "Ge", "Ge", "Ge", "Ge", "Ge", "Ge", "Ge", "Ge", "Ge", "Ge", "Ir", "Ir", "Ir", "Ir", "Ir", "Ir", "Ir", "Ir", "Ir", "Ir", "Ir", "Ir", "Ge", "Ge", "Ge", "Ge", "Ge", "Ge", "Ge", "Ge", "Ge", "Ge", "Ge", "Ge", "Ir", "Ir", "Ir", "Ir", "Ir", "Ir"], "cartesian_positions_angstrom": [[1.78, 4.795, -16.469], [5.713, 2.906, -16.522], [1.74, 8.529, -16.412], [5.717, 6.664, -16.473], [1.673, 1.003, -16.418], [5.671, 10.43, -16.454], [7.284, 0.992, -16.587], [7.348, 4.8, -16.484], [7.326, 8.548, -16.4], [4.131, 1.026, -15.718], [4.164, 4.787, -15.626], [4.138, 8.574, -15.573], [2.053, 10.444, -14.883], [1.971, 6.658, -14.81], [1.987, 2.917, -14.851], [6.886, 2.849, -14.379], [6.834, 10.514, -14.298], [6.846, 6.696, -14.249], [0.305, 4.802, -14.089], [4.384, 6.665, -13.888], [4.406, 2.843, -13.932], [0.351, 8.64, -13.857], [4.403, 10.647, -13.83], [0.465, 0.966, -13.717], [2.839, 1.285, -12.808], [5.795, 1.134, -12.643], [5.733, 8.44, -12.604], [2.505, 7.671, -12.432], [4.722, 4.734, -12.34], [0.81, 10.32, -12.115], [7.314, 4.595, -11.914], [3.322, 9.973, -11.785], [0.268, 2.368, -11.728], [5.941, 7.393, -10.159], [2.043, 6.96, -10.099], [6.068, 1.238, -10.122], [1.976, 1.566, -10.018], [4.133, 5.66, -10.068], [7.893, 5.901, -9.963], [0.099, 11.228, -9.886], [3.963, 11.321, -9.852], [2.033, 8.414, -8.072], [6.024, 2.809, -8.065], [5.996, 8.518, -8.017], [1.985, 2.927, -7.992], [4.052, 4.25, -8.056], [7.97, 4.309, -8.057], [0.04, 9.828, -7.949], [3.975, 9.888, -7.924], [0.0, 0.0, -6.015], [6.015, 7.088, -6.015], [0.0, 5.671, -6.015], [6.015, 1.418, -6.015], [4.01, 0.0, -6.015], [2.005, 7.088, -6.015], [4.01, 5.671, -6.015], [2.005, 1.418, -6.015], [2.005, 2.835, -4.01], [0.0, 9.924, -4.01], [2.005, 8.506, -4.01], [0.0, 4.253, -4.01], [6.015, 2.835, -4.01], [4.01, 9.924, -4.01], [6.015, 8.506, -4.01], [4.01, 4.253, -4.01], [4.01, 5.671, -2.005], [2.005, 1.418, -2.005], [4.01, 11.341, -2.005], [2.005, 7.088, -2.005], [8.019, 5.671, -2.005], [6.015, 1.418, -2.005], [8.019, 11.341, -2.005], [6.015, 7.088, -2.005], [6.015, 8.506, 0.0], [4.01, 4.253, 0.0], [6.015, 2.835, 0.0], [4.01, 9.924, 0.0], [2.005, 8.506, 0.0], [0.0, 4.253, 0.0], [2.005, 2.835, 0.0], [0.0, 9.924, 0.0], [0.0, 0.0, 2.005], [6.015, 7.088, 2.005], [0.0, 5.671, 2.005], [6.015, 1.418, 2.005], [4.01, 0.0, 2.005], [2.005, 7.088, 2.005], [4.01, 5.671, 2.005], [2.005, 1.418, 2.005], [2.005, 2.835, 4.01], [0.0, 9.924, 4.01], [2.005, 8.506, 4.01], [0.0, 4.253, 4.01], [6.015, 2.835, 4.01], [4.01, 9.924, 4.01], [6.015, 8.506, 4.01], [4.01, 4.253, 4.01], [4.01, 5.671, 6.015], [2.005, 1.418, 6.015], [4.01, 0.0, 6.015], [2.005, 7.088, 6.015], [0.0, 5.671, 6.015], [6.015, 1.418, 6.015], [0.0, 0.0, 6.015], [6.015, 7.088, 6.015], [7.992, 4.192, 7.928], [4.026, 4.254, 8.0], [4.015, 9.891, 8.011], [0.006, 9.959, 8.065], [2.009, 2.886, 7.976], [1.982, 8.517, 8.036], [5.995, 2.787, 8.04], [6.053, 8.501, 8.087], [0.011, 5.557, 9.909], [3.976, 5.737, 9.915], [3.903, 11.388, 9.937], [0.049, 11.431, 10.044], [1.938, 7.059, 10.006], [2.019, 1.558, 9.987], [5.963, 1.376, 10.064], [6.066, 7.012, 10.106], [0.107, 4.137, 11.948], [3.163, 10.238, 11.978], [6.01, 2.828, 12.048], [3.822, 5.111, 12.249], [0.676, 10.728, 12.358], [2.013, 2.515, 12.31], [2.144, 7.932, 12.352], [6.574, 7.186, 12.572], [4.179, 3.184, 13.788], [0.19, 8.778, 13.831], [0.236, 1.295, 13.882], [0.027, 5.519, 13.929], [4.11, 7.02, 13.958], [5.781, 1.17, 14.053], [5.716, 9.034, 14.143], [4.088, 10.795, 14.135], [5.692, 5.122, 14.261], [2.391, 5.303, 14.733], [2.539, 1.451, 14.799], [2.499, 8.919, 14.921], [0.303, 3.401, 15.417], [0.335, 10.8, 15.539], [0.348, 7.136, 15.756], [5.131, 3.308, 16.311], [5.198, 7.118, 16.353], [2.694, 3.418, 16.305], [6.795, 1.5, 16.349], [5.172, 10.934, 16.463], [6.763, 9.029, 16.434], [6.754, 5.202, 16.496], [2.682, 10.916, 16.465], [2.766, 7.062, 16.535], [4.56, 5.225, 18.152], [4.588, 9.011, 18.154], [4.567, 1.469, 18.087], [0.521, 7.115, 18.197], [0.496, 10.886, 18.108], [0.528, 3.338, 18.029], [2.108, 5.203, 18.234], [2.127, 9.007, 18.223], [2.104, 1.457, 18.167], [6.934, 5.217, 19.003], [6.955, 9.021, 18.994], [6.957, 1.467, 18.898], [4.764, 7.108, 19.777], [4.771, 10.918, 19.756], [4.785, 3.335, 19.758], [1.577, 7.121, 20.525], [1.564, 10.912, 20.459], [1.565, 3.336, 20.43], [3.148, 5.212, 20.582], [3.158, 9.023, 20.582], [3.163, 1.458, 20.533], [7.135, 7.122, 20.618], [7.137, 10.946, 20.575], [7.16, 3.312, 20.561], [0.962, 5.223, 22.293], [0.97, 9.009, 22.296], [0.989, 1.475, 22.256], [4.935, 7.113, 22.3], [4.96, 10.917, 22.28], [4.98, 3.338, 22.279], [6.548, 5.232, 22.402], [6.537, 9.019, 22.362], [6.564, 1.451, 22.393], [3.345, 5.222, 23.084], [3.361, 9.014, 23.1], [3.353, 1.484, 23.063], [1.169, 7.11, 23.902], [1.184, 10.917, 23.857], [1.189, 3.347, 23.902], [5.993, 7.123, 24.649], [6.012, 10.923, 24.652], [6.032, 3.349, 24.647], [7.596, 5.251, 24.789], [7.562, 9.012, 24.739], [7.637, 1.454, 24.743], [3.553, 7.09, 24.755], [3.573, 10.939, 24.712], [3.582, 3.363, 24.733]]}, "structure_relaxed_in_r2scan": {"lattice_angstrom": [[8.019, 0.0, 0.0], [0.0, 11.341, 0.0], [3.628, -3.317, 42.866]], "species": ["Ir", "Ir", "Ir", "Ir", "Ir", "Ir", "Ge", "Ge", "Ge", "Ge", "Ge", "Ge", "Ge", "Ge", "Ge", "Ge", "Ge", "Ge", "Ir", "Ir", "Ir", "Ir", "Ir", "Ir", "Ga", "Ga", "Ga", "Ga", "As", "As", "As", "As", "Ga", "As", "As", "As", "As", "Ga", "Ga", "Ga", "Ga", "Ga", "Ga", "Ga", "Ga", "As", "As", "As", "As", "Ga", "As", "Ga", "As", "Ga", "As", "Ga", "As", "Ga", "As", "Ga", "As", "Ga", "As", "Ga", "As", "Ga", "As", "Ga", "As", "Ga", "As", "Ga", "As", "Ga", "As", "Ga", "As", "Ga", "As", "Ga", "As", "Ga", "As", "Ga", "As", "Ga", "As", "Ga", "As", "Ga", "As", "Ga", "As", "Ga", "As", "Ga", "As", "Ga", "As", "Ga", "As", "Ga", "As", "Ga", "As", "As", "As", "As", "As", "Ga", "Ga", "Ga", "Ga", "Ga", "Ga", "Ga", "Ga", "As", "As", "As", "As", "As", "As", "Ga", "Ga", "As", "Ga", "Ga", "Ga", "Ir", "Ir", "Ir", "Ir", "Ir", "Ge", "Ge", "Ir", "Ge", "Ge", "Ge", "Ge", "Ge", "Ge", "Ge", "Ge", "Ge", "Ir", "Ir", "Ge", "Ir", "Ir", "Ir", "Ir", "Ir", "Ir", "Ir", "Ir", "Ir", "Ir", "Ge", "Ge", "Ge", "Ge", "Ge", "Ge", "Ge", "Ge", "Ge", "Ge", "Ge", "Ge", "Ir", "Ir", "Ir", "Ir", "Ir", "Ir", "Ir", "Ir", "Ir", "Ir", "Ir", "Ir", "Ge", "Ge", "Ge", "Ge", "Ge", "Ge", "Ge", "Ge", "Ge", "Ge", "Ge", "Ge", "Ir", "Ir", "Ir", "Ir", "Ir", "Ir"], "cartesian_positions_angstrom": [[1.772, 4.794, -16.43], [5.73, 2.892, -16.518], [1.734, 8.572, -16.44], [5.729, 6.662, -16.46], [1.696, 0.963, -16.401], [5.694, 10.422, -16.445], [7.31, 0.982, -16.555], [7.344, 4.793, -16.557], [7.336, 8.538, -16.449], [4.16, 0.997, -15.716], [4.183, 4.765, -15.653], [4.139, 8.573, -15.592], [2.06, 10.42, -14.859], [1.996, 6.71, -14.882], [2.021, 2.885, -14.884], [6.898, 2.846, -14.393], [6.855, 10.464, -14.309], [6.851, 6.719, -14.26], [0.277, 4.814, -14.108], [4.374, 6.657, -13.896], [4.418, 2.816, -13.931], [0.408, 8.602, -13.846], [4.429, 10.619, -13.792], [0.447, 0.943, -13.722], [2.846, 1.213, -12.892], [5.861, 1.124, -12.67], [5.703, 8.456, -12.627], [2.519, 7.663, -12.45], [4.705, 4.717, -12.356], [0.803, 10.319, -12.107], [7.3, 4.56, -11.919], [3.3, 9.965, -11.74], [0.388, 2.398, -11.753], [5.936, 7.396, -10.163], [2.041, 6.961, -10.103], [6.018, 1.247, -10.113], [1.946, 1.563, -9.956], [4.131, 5.647, -10.081], [7.89, 5.904, -9.988], [0.052, 11.239, -9.876], [3.933, 11.338, -9.841], [2.03, 8.41, -8.08], [6.014, 2.802, -8.072], [5.983, 8.521, -8.02], [1.97, 2.953, -7.962], [4.048, 4.26, -8.046], [7.951, 4.32, -8.06], [0.031, 9.825, -7.944], [3.963, 9.892, -7.92], [0.0, 0.0, -6.015], [6.015, 7.088, -6.015], [0.0, 5.671, -6.015], [6.015, 1.418, -6.015], [4.01, 0.0, -6.015], [2.005, 7.088, -6.015], [4.01, 5.671, -6.015], [2.005, 1.418, -6.015], [2.005, 2.835, -4.01], [0.0, 9.924, -4.01], [2.005, 8.506, -4.01], [0.0, 4.253, -4.01], [6.015, 2.835, -4.01], [4.01, 9.924, -4.01], [6.015, 8.506, -4.01], [4.01, 4.253, -4.01], [4.01, 5.671, -2.005], [2.005, 1.418, -2.005], [4.01, 11.341, -2.005], [2.005, 7.088, -2.005], [8.019, 5.671, -2.005], [6.015, 1.418, -2.005], [8.019, 11.341, -2.005], [6.015, 7.088, -2.005], [6.015, 8.506, 0.0], [4.01, 4.253, 0.0], [6.015, 2.835, 0.0], [4.01, 9.924, 0.0], [2.005, 8.506, 0.0], [0.0, 4.253, 0.0], [2.005, 2.835, 0.0], [0.0, 9.924, 0.0], [0.0, 0.0, 2.005], [6.015, 7.088, 2.005], [0.0, 5.671, 2.005], [6.015, 1.418, 2.005], [4.01, 0.0, 2.005], [2.005, 7.088, 2.005], [4.01, 5.671, 2.005], [2.005, 1.418, 2.005], [2.005, 2.835, 4.01], [0.0, 9.924, 4.01], [2.005, 8.506, 4.01], [0.0, 4.253, 4.01], [6.015, 2.835, 4.01], [4.01, 9.924, 4.01], [6.015, 8.506, 4.01], [4.01, 4.253, 4.01], [4.01, 5.671, 6.015], [2.005, 1.418, 6.015], [4.01, 0.0, 6.015], [2.005, 7.088, 6.015], [0.0, 5.671, 6.015], [6.015, 1.418, 6.015], [0.0, 0.0, 6.015], [6.015, 7.088, 6.015], [8.001, 4.182, 7.929], [4.034, 4.255, 7.998], [4.027, 9.894, 8.024], [0.012, 9.971, 8.061], [2.026, 2.885, 7.972], [1.987, 8.529, 8.029], [5.997, 2.782, 8.041], [6.067, 8.5, 8.084], [0.032, 5.545, 9.904], [3.987, 5.73, 9.93], [3.918, 11.37, 9.971], [0.07, 11.441, 10.053], [1.942, 7.076, 9.993], [2.044, 1.569, 10.001], [5.971, 1.375, 10.069], [6.088, 7.011, 10.1], [0.135, 4.115, 11.969], [3.159, 10.228, 12.02], [6.041, 2.813, 12.066], [3.8, 5.115, 12.256], [0.651, 10.729, 12.373], [2.113, 2.566, 12.303], [2.13, 7.931, 12.345], [6.625, 7.194, 12.554], [4.193, 3.205, 13.786], [0.189, 8.779, 13.836], [0.209, 1.323, 13.876], [0.044, 5.524, 13.939], [4.094, 7.038, 13.955], [5.761, 1.203, 14.07], [5.712, 9.018, 14.109], [4.124, 10.794, 14.17], [5.691, 5.146, 14.264], [2.422, 5.259, 14.786], [2.537, 1.487, 14.779], [2.499, 8.915, 14.955], [0.321, 3.403, 15.452], [0.327, 10.826, 15.556], [0.353, 7.146, 15.746], [5.148, 3.333, 16.326], [5.185, 7.123, 16.389], [2.722, 3.392, 16.328], [6.787, 1.51, 16.352], [5.177, 10.934, 16.51], [6.756, 9.026, 16.404], [6.781, 5.236, 16.5], [2.681, 10.947, 16.427], [2.771, 7.044, 16.524], [4.567, 5.22, 18.147], [4.61, 9.04, 18.153], [4.567, 1.457, 18.09], [0.556, 7.138, 18.192], [0.513, 10.873, 18.112], [0.547, 3.327, 18.03], [2.11, 5.203, 18.228], [2.148, 9.032, 18.201], [2.097, 1.442, 18.183], [6.949, 5.212, 18.99], [6.977, 9.029, 18.987], [6.965, 1.47, 18.883], [4.734, 7.115, 19.751], [4.729, 10.929, 19.755], [4.752, 3.334, 19.746], [1.563, 7.121, 20.54], [1.547, 10.911, 20.485], [1.556, 3.341, 20.429], [3.137, 5.222, 20.573], [3.142, 9.017, 20.556], [3.145, 1.461, 20.532], [7.125, 7.111, 20.577], [7.12, 10.969, 20.553], [7.143, 3.312, 20.534], [0.958, 5.22, 22.269], [0.962, 9.0, 22.269], [0.976, 1.492, 22.236], [4.945, 7.128, 22.257], [4.958, 10.918, 22.253], [4.976, 3.347, 22.242], [6.539, 5.233, 22.386], [6.538, 9.029, 22.332], [6.544, 1.458, 22.38], [3.351, 5.234, 23.066], [3.366, 9.005, 23.066], [3.352, 1.48, 23.062], [1.125, 7.115, 23.883], [1.132, 10.921, 23.831], [1.148, 3.348, 23.891], [5.973, 7.123, 24.61], [5.977, 10.907, 24.642], [6.012, 3.345, 24.63], [7.561, 5.249, 24.75], [7.526, 9.009, 24.703], [7.579, 1.443, 24.708], [3.52, 7.106, 24.701], [3.542, 10.919, 24.668], [3.57, 3.363, 24.689]]}}, {"contact_face": "(102)", "contact_strains_percent": [5.1, -5.4], "area_angstrom2": 91.0, "formula": "As56Ga56Ge32Ir33", "electron_barrier_eV": 0.72, "hole_barrier_eV": 0.51, "interface_energy_J_per_m2": 0.72, "rough_electron_barriers_at_the_semiconductors_upper_and_lower_faces_from_the_field_in_its_middle_eV": [0.84, 0.59], "k_mesh": [4, 2, 1], "largest_force_eV_per_angstrom": 0.101, "relaxation_settled": true, "thickest_mixed_layer_angstrom": 0.0, "contact_atoms": 65, "contact_atoms_over_3.6_angstrom_from_the_semiconductors": 37, "structure_from_the_learned_potential": {"lattice_angstrom": [[4.01, 5.671, 0.0], [-12.029, 5.671, 0.0], [0.162, -0.969, 39.479]], "species": ["Ir", "Ir", "Ir", "Ir", "Ge", "Ge", "Ge", "Ge", "Ir", "Ir", "Ir", "Ir", "Ge", "Ge", "Ge", "Ge", "Ir", "Ir", "Ga", "As", "As", "Ga", "As", "Ga", "As", "Ga", "Ga", "Ga", "As", "As", "As", "Ga", "Ga", "As", "As", "As", "As", "As", "Ga", "Ga", "Ga", "Ga", "Ga", "Ga", "Ga", "Ga", "As", "As", "As", "As", "Ga", "As", "Ga", "As", "Ga", "As", "Ga", "As", "Ga", "As", "Ga", "As", "Ga", "As", "Ga", "As", "Ga", "As", "Ga", "As", "Ga", "As", "Ga", "As", "Ga", "As", "Ga", "As", "Ga", "As", "Ga", "As", "Ga", "As", "Ga", "As", "Ga", "As", "Ga", "As", "Ga", "As", "Ga", "As", "Ga", "As", "Ga", "As", "Ga", "As", "Ga", "As", "Ga", "As", "Ga", "As", "As", "As", "As", "As", "Ga", "Ga", "Ga", "Ga", "Ga", "Ga", "As", "Ga", "As", "As", "Ga", "As", "As", "As", "Ga", "As", "Ga", "Ga", "Ga", "As", "Ir", "Ir", "Ir", "Ir", "Ge", "Ge", "Ge", "Ir", "Ir", "Ge", "Ge", "Ir", "Ge", "Ge", "Ge", "Ir", "Ir", "Ir", "Ir", "Ge", "Ge", "Ir", "Ir", "Ge", "Ge", "Ge", "Ge", "Ir", "Ir", "Ge", "Ge", "Ir", "Ir", "Ir", "Ir", "Ge", "Ge", "Ir", "Ir", "Ge", "Ge", "Ge", "Ge", "Ir", "Ir", "Ge", "Ge"], "cartesian_positions_angstrom": [[-3.607, 6.071, -17.939], [-1.733, 8.471, -17.845], [-9.534, 8.921, -18.006], [-7.756, 11.271, -17.772], [-5.783, 9.555, -16.886], [-8.241, 7.132, -16.847], [0.157, 6.964, -17.26], [-2.231, 4.532, -16.579], [-1.648, 2.177, -16.524], [0.172, 4.5, -16.694], [-7.521, 4.762, -16.656], [-5.699, 7.1, -16.265], [2.427, 5.117, -16.254], [-5.03, 4.663, -16.404], [-3.37, 7.941, -16.095], [0.817, 2.055, -16.534], [-7.787, 9.242, -15.55], [-10.018, 5.931, -15.45], [0.016, 5.561, -14.394], [-1.964, 1.383, -14.157], [-2.186, 6.923, -14.11], [-3.908, 5.169, -14.231], [-9.154, 7.74, -14.103], [-7.906, 5.24, -14.242], [-6.596, 7.526, -14.009], [-7.952, 11.24, -13.954], [-1.967, 2.791, -12.121], [-2.076, 8.304, -12.058], [-0.007, 4.276, -12.192], [-4.092, 4.086, -12.067], [-7.953, 4.208, -12.034], [-9.943, 8.686, -11.93], [-6.031, 8.645, -11.891], [-7.966, 10.103, -11.804], [-2.024, 6.981, -10.024], [-2.028, 1.444, -10.045], [-5.986, 7.068, -10.025], [-9.986, 7.139, -10.021], [0.017, 5.62, -10.102], [-4.029, 5.581, -10.072], [-8.0, 5.689, -10.046], [-8.014, 11.473, -9.865], [-2.017, 8.468, -8.039], [-2.021, 2.841, -8.024], [-5.997, 8.499, -8.015], [-10.002, 8.533, -7.999], [0.003, 4.249, -8.047], [-4.036, 4.232, -8.024], [-8.011, 4.253, -8.043], [-7.993, 9.935, -7.978], [-8.019, 5.671, -6.015], [-6.015, 7.088, -6.015], [-4.01, 5.671, -6.015], [-2.005, 7.088, -6.015], [0.0, 0.0, -6.015], [-10.024, 7.088, -6.015], [0.0, 5.671, -6.015], [-2.005, 1.418, -6.015], [-6.015, 8.506, -4.01], [-8.019, 4.253, -4.01], [-6.015, 2.835, -4.01], [-4.01, 4.253, -4.01], [2.005, 2.835, -4.01], [-8.019, 9.924, -4.01], [-2.005, 2.835, -4.01], [0.0, 4.253, -4.01], [-8.019, 5.671, -2.005], [-6.015, 7.088, -2.005], [-4.01, 5.671, -2.005], [-2.005, 7.088, -2.005], [-12.029, 5.671, -2.005], [-10.024, 7.088, -2.005], [0.0, 5.671, -2.005], [-2.005, 1.418, -2.005], [-6.015, 8.506, 0.0], [-8.019, 4.253, 0.0], [-6.015, 2.835, 0.0], [-4.01, 4.253, 0.0], [2.005, 2.835, 0.0], [-8.019, 9.924, 0.0], [-2.005, 2.835, 0.0], [0.0, 4.253, 0.0], [-8.019, 5.671, 2.005], [-6.015, 7.088, 2.005], [-4.01, 5.671, 2.005], [-2.005, 7.088, 2.005], [0.0, 0.0, 2.005], [-10.024, 7.088, 2.005], [0.0, 5.671, 2.005], [-2.005, 1.418, 2.005], [-6.015, 8.506, 4.01], [-8.019, 4.253, 4.01], [-6.015, 2.835, 4.01], [-4.01, 4.253, 4.01], [-10.024, 8.506, 4.01], [-8.019, 9.924, 4.01], [-2.005, 2.835, 4.01], [0.0, 4.253, 4.01], [-8.019, 5.671, 6.015], [-6.015, 7.088, 6.015], [-4.01, 5.671, 6.015], [-2.005, 7.088, 6.015], [0.0, 0.0, 6.015], [-10.024, 7.088, 6.015], [0.0, 5.671, 6.015], [-2.005, 1.418, 6.015], [-0.025, 4.175, 7.92], [-8.025, 4.216, 7.975], [-8.0, 9.956, 8.049], [-4.012, 4.301, 8.091], [-2.054, 2.848, 7.986], [-9.999, 8.512, 8.048], [-6.023, 8.512, 8.017], [-1.986, 8.509, 8.056], [-8.053, 5.637, 9.935], [-0.082, 5.586, 9.86], [-2.061, 1.302, 9.878], [-7.935, 11.452, 10.025], [-6.034, 7.029, 9.985], [-9.953, 7.182, 10.12], [-3.957, 5.719, 10.164], [-1.963, 7.142, 10.125], [0.113, 4.277, 11.912], [-7.838, 4.415, 12.051], [-2.695, 2.041, 12.072], [-7.845, 10.162, 12.124], [-9.727, 8.474, 12.302], [-6.584, 7.706, 12.247], [-1.75, 8.435, 12.311], [-3.955, 4.596, 12.378], [-0.318, 6.262, 13.196], [-1.797, 3.769, 13.508], [-5.764, 9.746, 13.482], [-7.836, 6.18, 13.744], [-5.873, 4.855, 14.357], [-0.068, 2.066, 14.211], [-4.414, 7.972, 14.705], [-8.186, 10.969, 14.426], [-9.77, 8.332, 14.822], [1.425, 5.28, 14.589], [-3.504, 2.474, 14.773], [-1.948, 8.089, 14.859], [-1.802, 5.615, 15.037], [-7.314, 8.393, 14.826], [-9.823, 5.88, 15.319], [-5.945, 6.592, 16.081], [-7.861, 4.275, 15.995], [-0.075, 3.915, 15.995], [-1.72, 1.503, 16.111], [-8.203, 11.071, 16.931], [-10.323, 8.424, 17.314], [-3.982, 2.761, 17.244], [-1.686, 5.96, 17.412], [-2.457, 8.415, 17.4], [-4.012, 5.272, 17.008], [-5.223, 8.484, 17.612], [-7.744, 6.195, 17.747], [-7.858, 8.632, 17.234], [-9.923, 5.178, 17.801], [0.893, 5.685, 17.455], [-1.721, 3.382, 17.921], [2.534, 4.491, 19.009], [0.035, 1.536, 18.58], [-5.694, 4.726, 18.672], [-3.756, 7.022, 19.07], [-4.189, 3.273, 19.985], [-1.722, 5.537, 19.876], [-7.806, 5.788, 20.17], [-5.506, 9.09, 20.24], [-10.35, 6.033, 20.123], [-7.715, 8.348, 19.695], [2.798, 6.254, 20.619], [0.807, 3.324, 20.245], [0.436, 6.605, 19.697], [-1.604, 3.044, 20.458], [-3.0, 9.036, 20.264], [-5.52, 6.501, 20.688]]}, "structure_relaxed_in_r2scan": {"lattice_angstrom": [[4.01, 5.671, 0.0], [-12.029, 5.671, 0.0], [-0.134, -0.929, 39.384]], "species": ["Ir", "Ir", "Ir", "Ir", "Ge", "Ge", "Ge", "Ge", "Ir", "Ir", "Ir", "Ir", "Ge", "Ge", "Ge", "Ge", "Ir", "Ir", "Ga", "As", "As", "Ga", "As", "Ga", "As", "Ga", "Ga", "Ga", "As", "As", "As", "Ga", "Ga", "As", "As", "As", "As", "As", "Ga", "Ga", "Ga", "Ga", "Ga", "Ga", "Ga", "Ga", "As", "As", "As", "As", "Ga", "As", "Ga", "As", "Ga", "As", "Ga", "As", "Ga", "As", "Ga", "As", "Ga", "As", "Ga", "As", "Ga", "As", "Ga", "As", "Ga", "As", "Ga", "As", "Ga", "As", "Ga", "As", "Ga", "As", "Ga", "As", "Ga", "As", "Ga", "As", "Ga", "As", "Ga", "As", "Ga", "As", "Ga", "As", "Ga", "As", "Ga", "As", "Ga", "As", "Ga", "As", "Ga", "As", "Ga", "As", "As", "As", "As", "As", "Ga", "Ga", "Ga", "Ga", "Ga", "Ga", "As", "Ga", "As", "As", "Ga", "As", "As", "As", "Ga", "As", "Ga", "Ga", "Ga", "As", "Ir", "Ir", "Ir", "Ir", "Ge", "Ge", "Ge", "Ir", "Ir", "Ge", "Ge", "Ir", "Ge", "Ge", "Ge", "Ir", "Ir", "Ir", "Ir", "Ge", "Ge", "Ir", "Ir", "Ge", "Ge", "Ge", "Ge", "Ir", "Ir", "Ge", "Ge", "Ir", "Ir", "Ir", "Ir", "Ge", "Ge", "Ir", "Ir", "Ge", "Ge", "Ge", "Ge", "Ir", "Ir", "Ge", "Ge"], "cartesian_positions_angstrom": [[-3.586, 6.049, -17.91], [-1.721, 8.39, -17.828], [-9.6, 8.93, -18.1], [-7.724, 11.238, -17.758], [-5.786, 9.577, -16.945], [-8.267, 7.136, -16.888], [0.162, 6.978, -17.13], [-2.276, 4.451, -16.566], [-1.64, 2.116, -16.532], [0.141, 4.456, -16.599], [-7.515, 4.754, -16.647], [-5.672, 7.127, -16.293], [2.421, 5.107, -16.267], [-5.037, 4.664, -16.397], [-3.35, 7.938, -16.07], [0.828, 2.044, -16.541], [-7.819, 9.212, -15.606], [-10.003, 5.9, -15.455], [-0.009, 5.573, -14.353], [-1.96, 1.368, -14.171], [-2.224, 6.921, -14.059], [-4.005, 5.198, -14.18], [-9.176, 7.735, -14.118], [-7.925, 5.219, -14.244], [-6.59, 7.568, -14.056], [-7.951, 11.2, -13.971], [-1.956, 2.792, -12.145], [-2.097, 8.31, -12.03], [0.006, 4.273, -12.176], [-4.097, 4.071, -12.029], [-7.964, 4.23, -12.019], [-9.928, 8.665, -11.924], [-6.039, 8.647, -11.907], [-7.971, 10.102, -11.794], [-2.027, 6.981, -10.008], [-2.035, 1.46, -10.054], [-5.986, 7.079, -10.034], [-9.991, 7.147, -10.001], [0.017, 5.62, -10.093], [-4.036, 5.578, -10.054], [-8.005, 5.702, -10.036], [-8.02, 11.482, -9.861], [-2.022, 8.468, -8.034], [-2.023, 2.842, -8.026], [-5.998, 8.501, -8.02], [-10.007, 8.538, -7.991], [0.001, 4.255, -8.039], [-4.04, 4.232, -8.012], [-8.012, 4.258, -8.042], [-7.995, 9.939, -7.981], [-8.019, 5.671, -6.015], [-6.015, 7.088, -6.015], [-4.01, 5.671, -6.015], [-2.005, 7.088, -6.015], [0.0, 0.0, -6.015], [-10.024, 7.088, -6.015], [0.0, 5.671, -6.015], [-2.005, 1.418, -6.015], [-6.015, 8.506, -4.01], [-8.019, 4.253, -4.01], [-6.015, 2.835, -4.01], [-4.01, 4.253, -4.01], [2.005, 2.835, -4.01], [-8.019, 9.924, -4.01], [-2.005, 2.835, -4.01], [0.0, 4.253, -4.01], [-8.019, 5.671, -2.005], [-6.015, 7.088, -2.005], [-4.01, 5.671, -2.005], [-2.005, 7.088, -2.005], [-12.029, 5.671, -2.005], [-10.024, 7.088, -2.005], [0.0, 5.671, -2.005], [-2.005, 1.418, -2.005], [-6.015, 8.506, 0.0], [-8.019, 4.253, 0.0], [-6.015, 2.835, 0.0], [-4.01, 4.253, 0.0], [2.005, 2.835, 0.0], [-8.019, 9.924, 0.0], [-2.005, 2.835, 0.0], [0.0, 4.253, 0.0], [-8.019, 5.671, 2.005], [-6.015, 7.088, 2.005], [-4.01, 5.671, 2.005], [-2.005, 7.088, 2.005], [0.0, 0.0, 2.005], [-10.024, 7.088, 2.005], [0.0, 5.671, 2.005], [-2.005, 1.418, 2.005], [-6.015, 8.506, 4.01], [-8.019, 4.253, 4.01], [-6.015, 2.835, 4.01], [-4.01, 4.253, 4.01], [-10.024, 8.506, 4.01], [-8.019, 9.924, 4.01], [-2.005, 2.835, 4.01], [0.0, 4.253, 4.01], [-8.019, 5.671, 6.015], [-6.015, 7.088, 6.015], [-4.01, 5.671, 6.015], [-2.005, 7.088, 6.015], [0.0, 0.0, 6.015], [-10.024, 7.088, 6.015], [0.0, 5.671, 6.015], [-2.005, 1.418, 6.015], [-0.003, 4.195, 7.948], [-7.996, 4.187, 7.937], [-7.976, 9.956, 8.065], [-3.978, 4.287, 8.082], [-2.014, 2.835, 7.99], [-9.981, 8.527, 8.031], [-6.004, 8.504, 8.005], [-1.954, 8.496, 8.053], [-8.017, 5.598, 9.88], [-0.073, 5.559, 9.948], [-2.043, 1.295, 9.893], [-7.936, 11.426, 10.069], [-5.991, 6.999, 9.936], [-9.924, 7.126, 10.053], [-3.913, 5.688, 10.158], [-1.948, 7.146, 10.121], [0.212, 4.224, 11.996], [-7.745, 4.433, 12.014], [-2.631, 2.004, 12.118], [-7.799, 10.132, 12.192], [-9.288, 8.028, 12.274], [-6.458, 7.755, 12.184], [-1.726, 8.436, 12.315], [-3.884, 4.555, 12.385], [-0.272, 6.241, 13.23], [-1.709, 3.698, 13.604], [-5.654, 9.761, 13.468], [-7.813, 6.288, 13.68], [-5.855, 4.891, 14.308], [-0.008, 1.97, 14.207], [-4.371, 7.962, 14.663], [-8.121, 10.834, 14.53], [-9.779, 8.43, 14.707], [1.468, 5.272, 14.635], [-3.506, 2.478, 14.795], [-1.942, 8.105, 14.855], [-1.764, 5.606, 15.053], [-7.263, 8.411, 14.811], [-9.842, 5.941, 15.196], [-5.894, 6.613, 16.069], [-7.872, 4.371, 15.879], [-0.01, 3.894, 16.079], [-1.659, 1.573, 16.063], [-8.405, 11.256, 17.306], [-10.107, 8.035, 17.086], [-4.053, 2.725, 17.287], [-1.761, 5.997, 17.404], [-2.529, 8.497, 17.357], [-4.037, 5.201, 16.998], [-5.276, 8.69, 17.504], [-7.677, 6.303, 17.71], [-7.809, 8.841, 17.155], [-9.942, 5.459, 17.658], [0.793, 5.842, 17.373], [-1.764, 3.42, 17.873], [2.171, 4.288, 18.865], [0.233, 1.92, 18.708], [-5.741, 4.772, 18.688], [-3.91, 7.106, 18.936], [-4.364, 3.178, 19.968], [-2.017, 5.555, 19.809], [-7.957, 5.847, 20.104], [-5.7, 9.149, 20.066], [-10.488, 5.936, 20.068], [-7.95, 8.412, 19.635], [2.743, 6.247, 20.305], [0.385, 3.943, 20.401], [0.248, 6.467, 19.693], [-1.848, 3.005, 20.412], [-3.183, 9.105, 20.191], [-5.68, 6.604, 20.575]]}}, {"contact_face": "(100)", "contact_strains_percent": [4.8, -3.4], "area_angstrom2": 113.7, "formula": "As65Ga67Ge50Ir58", "electron_barrier_eV": 0.77, "hole_barrier_eV": 0.45, "interface_energy_J_per_m2": 1.06, "rough_electron_barriers_at_the_semiconductors_upper_and_lower_faces_from_the_field_in_its_middle_eV": [0.87, 0.68], "k_mesh": [4, 2, 1], "largest_force_eV_per_angstrom": 0.111, "relaxation_settled": true, "thickest_mixed_layer_angstrom": 1.7, "contact_atoms": 108, "contact_atoms_over_3.6_angstrom_from_the_semiconductors": 69, "structure_from_the_learned_potential": {"lattice_angstrom": [[-8.019, 5.671, 0.0], [-4.01, -11.341, 0.0], [3.654, -1.331, 41.267]], "species": ["Ir", "Ir", "Ir", "Ir", "Ir", "Ir", "Ir", "Ir", "Ir", "Ir", "Ge", "Ge", "Ge", "Ge", "Ge", "Ge", "Ge", "Ge", "Ge", "Ge", "Ir", "Ir", "Ir", "Ir", "Ir", "Ir", "Ga", "Ir", "As", "Ga", "Ga", "Ga", "Ga", "Ir", "As", "Ir", "Ga", "Ir", "As", "As", "As", "As", "Ga", "As", "As", "As", "As", "Ga", "Ga", "Ga", "Ga", "Ga", "Ga", "Ga", "Ga", "Ga", "As", "As", "As", "As", "As", "Ga", "As", "Ga", "As", "Ga", "As", "Ga", "As", "Ga", "As", "Ga", "As", "Ga", "As", "Ga", "As", "Ga", "As", "Ga", "As", "Ga", "As", "Ga", "As", "Ga", "As", "Ga", "As", "Ga", "As", "Ga", "As", "Ga", "As", "Ga", "As", "Ga", "As", "Ga", "As", "Ga", "As", "Ga", "As", "Ga", "As", "Ga", "As", "Ga", "As", "Ga", "As", "Ga", "As", "Ga", "As", "Ga", "As", "Ga", "As", "Ga", "As", "Ga", "As", "Ga", "As", "Ga", "As", "Ga", "As", "As", "As", "As", "As", "As", "Ga", "Ga", "Ga", "Ga", "Ga", "Ga", "Ga", "Ga", "Ga", "As", "As", "Ga", "As", "As", "As", "As", "As", "As", "As", "Ga", "As", "Ga", "Ga", "Ga", "Ga", "Ga", "Ir", "Ir", "Ir", "Ir", "Ir", "Ir", "Ir", "Ir", "Ge", "Ge", "Ge", "Ge", "Ge", "Ge", "Ge", "Ge", "Ge", "Ge", "Ir", "Ir", "Ir", "Ir", "Ir", "Ir", "Ir", "Ir", "Ir", "Ir", "Ge", "Ge", "Ge", "Ge", "Ge", "Ge", "Ge", "Ge", "Ge", "Ge", "Ir", "Ir", "Ir", "Ir", "Ir", "Ir", "Ir", "Ir", "Ir", "Ir", "Ge", "Ge", "Ge", "Ge", "Ge", "Ge", "Ge", "Ge", "Ge", "Ge", "Ir", "Ir", "Ir", "Ir", "Ir", "Ir", "Ir", "Ir", "Ir", "Ir", "Ge", "Ge", "Ge", "Ge", "Ge", "Ge", "Ge", "Ge", "Ge", "Ge"], "cartesian_positions_angstrom": [[-8.926, 0.088, -16.49], [-5.563, 2.457, -16.471], [-8.018, -3.254, -16.43], [-1.596, -2.159, -16.44], [-3.968, -4.373, -16.446], [-3.237, -7.574, -16.406], [-10.236, -5.522, -16.434], [-2.375, 1.255, -16.269], [-7.293, -6.705, -16.262], [-4.715, -0.677, -16.064], [-5.704, -2.796, -15.447], [-3.94, -9.728, -15.463], [-6.69, 0.582, -15.411], [-7.221, 3.843, -15.369], [-4.986, -6.237, -15.105], [-2.051, -4.027, -14.838], [-3.976, 2.646, -14.743], [-9.489, -1.774, -14.757], [-2.54, -0.613, -14.717], [-8.41, -5.105, -14.671], [-4.284, -4.002, -13.766], [-8.366, 0.217, -13.708], [-7.62, -2.907, -13.677], [-10.599, -5.675, -13.656], [-3.762, -8.002, -13.594], [-8.881, 3.514, -13.594], [-5.817, -9.542, -13.603], [-6.629, -7.066, -13.346], [-4.796, -0.35, -13.353], [-2.762, -5.785, -12.854], [-6.957, 2.037, -12.731], [-6.34, -4.729, -12.605], [-9.88, -3.551, -12.499], [-4.52, 2.041, -12.421], [-8.842, -6.866, -12.216], [-2.52, -0.072, -12.155], [-2.854, -2.805, -12.008], [-5.397, -2.321, -11.927], [-8.114, 5.012, -11.931], [-7.578, -1.245, -11.912], [-4.996, -7.599, -11.551], [-5.851, -9.778, -10.338], [-4.393, -0.63, -10.36], [-5.844, 1.434, -10.182], [-2.124, -4.296, -10.083], [-5.952, -4.081, -10.086], [-9.929, -4.02, -10.012], [-8.102, -5.575, -10.077], [-8.02, 0.16, -9.954], [-4.145, -5.732, -9.89], [-11.851, -5.44, -9.699], [-5.961, 2.812, -8.093], [-6.11, -8.576, -8.068], [-2.06, -2.883, -8.049], [-5.986, -2.789, -7.96], [-9.974, -2.741, -7.967], [-8.012, -7.048, -8.088], [-3.985, -1.398, -8.035], [-7.973, -1.348, -8.005], [-8.02, 4.199, -7.988], [-4.064, -7.167, -7.948], [-4.01, 0.0, -6.015], [-6.015, -4.253, -6.015], [-8.019, -5.671, -6.015], [-6.015, 1.418, -6.015], [-4.01, -11.341, -6.015], [-2.005, -4.253, -6.015], [-4.01, -5.671, -6.015], [-2.005, 1.418, -6.015], [-8.019, 0.0, -6.015], [-10.024, -4.253, -6.015], [-6.015, -8.506, -4.01], [-4.01, -1.418, -4.01], [-6.015, -2.835, -4.01], [-8.019, -7.088, -4.01], [-10.024, -2.835, -4.01], [-8.019, 4.253, -4.01], [-2.005, -2.835, -4.01], [-4.01, -7.088, -4.01], [-6.015, 2.835, -4.01], [-8.019, -1.418, -4.01], [-4.01, -5.671, -2.005], [-2.005, 1.418, -2.005], [-4.01, 0.0, -2.005], [-6.015, -4.253, -2.005], [-8.019, 0.0, -2.005], [-10.024, -4.253, -2.005], [0.0, 0.0, -2.005], [-2.005, -4.253, -2.005], [-8.019, -5.671, -2.005], [-6.015, 1.418, -2.005], [-2.005, -2.835, 0.0], [-4.01, -7.088, 0.0], [-6.015, -8.506, 0.0], [-4.01, -1.418, 0.0], [-6.015, 2.835, 0.0], [-8.019, -1.418, 0.0], [-10.024, -2.835, 0.0], [-8.019, 4.253, 0.0], [-6.015, -2.835, 0.0], [-8.019, -7.088, 0.0], [0.0, 0.0, 2.005], [-2.005, -4.253, 2.005], [-4.01, -5.671, 2.005], [-6.015, -9.924, 2.005], [-8.019, -5.671, 2.005], [-6.015, 1.418, 2.005], [-8.019, 0.0, 2.005], [-10.024, -4.253, 2.005], [-4.01, 0.0, 2.005], [-6.015, -4.253, 2.005], [-10.024, -2.835, 4.01], [-8.019, 4.253, 4.01], [-2.005, -2.835, 4.01], [-4.01, -7.088, 4.01], [-6.015, -2.835, 4.01], [-8.019, -7.088, 4.01], [-6.015, 2.835, 4.01], [-8.019, -1.418, 4.01], [-6.015, -8.506, 4.01], [-4.01, -1.418, 4.01], [-8.019, 0.0, 6.015], [-10.024, -4.253, 6.015], [0.0, 0.0, 6.015], [-2.005, -4.253, 6.015], [-4.01, 0.0, 6.015], [-6.015, -4.253, 6.015], [-8.019, -5.671, 6.015], [-6.015, 1.418, 6.015], [-4.01, -5.671, 6.015], [-2.005, 1.418, 6.015], [-3.953, -7.208, 7.904], [-8.085, -7.147, 7.934], [-8.056, 4.25, 8.015], [-4.025, -1.354, 8.062], [-7.975, -1.391, 8.092], [-6.052, -8.455, 7.93], [-6.08, 2.814, 8.05], [-5.991, -2.837, 8.069], [-9.925, -2.885, 8.069], [-2.037, -2.84, 8.079], [-3.968, -5.69, 9.733], [-0.031, 0.196, 9.836], [-8.009, -5.829, 9.944], [-4.082, 0.21, 10.029], [-2.016, 1.597, 9.944], [-6.004, -4.418, 9.975], [-7.903, 0.06, 10.114], [-9.933, -4.289, 10.105], [-2.006, -4.285, 10.112], [-6.098, 1.701, 10.265], [-4.549, -1.584, 11.64], [-3.729, -6.611, 12.024], [-6.989, -1.449, 12.09], [-7.553, -6.908, 12.129], [-5.733, -8.58, 12.14], [-0.523, -0.336, 12.206], [-2.776, -3.309, 12.332], [-6.2, -4.765, 12.498], [-9.762, -3.705, 12.571], [-6.869, 2.903, 12.615], [-4.378, 1.257, 13.365], [-3.987, -5.071, 13.759], [-3.599, -8.126, 13.794], [-7.558, -3.083, 13.762], [-1.021, -2.094, 13.774], [-10.94, -5.54, 13.908], [-5.375, -0.919, 13.87], [-1.739, 0.994, 13.87], [-4.989, 3.671, 13.982], [-8.573, -5.193, 14.711], [-3.005, -0.912, 14.794], [-1.898, -4.191, 14.867], [-9.388, -1.886, 14.928], [-5.347, -3.2, 14.956], [-7.182, -8.748, 15.21], [-5.038, -6.497, 15.465], [-7.263, 3.77, 15.486], [-6.52, 0.334, 15.605], [-4.006, -9.908, 15.683], [-7.336, -6.676, 16.396], [-5.513, 2.4, 16.452], [-8.843, -0.039, 16.481], [-3.229, -7.788, 16.573], [-3.854, -4.509, 16.512], [-1.586, -2.296, 16.584], [-4.723, -1.2, 16.565], [-8.074, -3.527, 16.577], [-10.198, -5.667, 16.66], [-2.306, 0.832, 16.625], [-7.824, 1.948, 17.653], [-0.467, -0.411, 17.718], [-7.035, -1.538, 17.571], [-5.513, -8.32, 17.686], [-6.172, -4.774, 17.567], [-2.598, -6.003, 18.276], [-3.412, -2.637, 18.221], [-9.859, -3.722, 18.254], [-4.233, 0.733, 18.193], [-8.979, -7.151, 18.297], [-4.391, -4.62, 19.3], [-5.215, -1.247, 19.295], [-3.598, -8.004, 19.343], [-5.941, 2.167, 19.259], [-10.77, -5.762, 19.426], [-8.304, 0.028, 19.275], [-1.098, -2.227, 19.427], [-7.534, -3.366, 19.347], [-1.87, 1.107, 19.34], [-6.691, -6.73, 19.251], [-2.08, -4.23, 20.407], [-2.918, -0.863, 20.387], [-9.294, -1.965, 20.425], [-3.618, 2.557, 20.385], [-8.486, -5.36, 20.413], [-4.881, -6.49, 21.01], [-5.697, -3.129, 21.011], [-4.067, -9.917, 21.024], [-6.51, 0.3, 20.969], [-7.245, 3.694, 21.06], [-3.9, -4.501, 22.078], [-4.733, -1.104, 22.046], [-3.105, -7.917, 22.141], [-5.483, 2.265, 22.042], [-10.282, -5.613, 22.178], [-8.852, -0.05, 22.064], [-1.53, -2.365, 22.25], [-7.996, -3.525, 22.125], [-2.358, 0.997, 22.06], [-7.184, -6.866, 22.049], [-7.819, 1.899, 23.226], [-0.528, -0.37, 23.187], [-7.069, -1.469, 23.08], [-5.392, -8.311, 23.12], [-6.225, -4.882, 23.216], [-2.632, -6.053, 23.802], [-3.431, -2.588, 23.764], [-9.845, -3.71, 23.842], [-4.211, 0.755, 23.716], [-8.973, -7.174, 23.743]]}, "structure_relaxed_in_r2scan": {"lattice_angstrom": [[-8.019, 5.671, 0.0], [-4.01, -11.341, 0.0], [3.672, -1.324, 41.283]], "species": ["Ir", "Ir", "Ir", "Ir", "Ir", "Ir", "Ir", "Ir", "Ir", "Ir", "Ge", "Ge", "Ge", "Ge", "Ge", "Ge", "Ge", "Ge", "Ge", "Ge", "Ir", "Ir", "Ir", "Ir", "Ir", "Ir", "Ga", "Ir", "As", "Ga", "Ga", "Ga", "Ga", "Ir", "As", "Ir", "Ga", "Ir", "As", "As", "As", "As", "Ga", "As", "As", "As", "As", "Ga", "Ga", "Ga", "Ga", "Ga", "Ga", "Ga", "Ga", "Ga", "As", "As", "As", "As", "As", "Ga", "As", "Ga", "As", "Ga", "As", "Ga", "As", "Ga", "As", "Ga", "As", "Ga", "As", "Ga", "As", "Ga", "As", "Ga", "As", "Ga", "As", "Ga", "As", "Ga", "As", "Ga", "As", "Ga", "As", "Ga", "As", "Ga", "As", "Ga", "As", "Ga", "As", "Ga", "As", "Ga", "As", "Ga", "As", "Ga", "As", "Ga", "As", "Ga", "As", "Ga", "As", "Ga", "As", "Ga", "As", "Ga", "As", "Ga", "As", "Ga", "As", "Ga", "As", "Ga", "As", "Ga", "As", "Ga", "As", "As", "As", "As", "As", "As", "Ga", "Ga", "Ga", "Ga", "Ga", "Ga", "Ga", "Ga", "Ga", "As", "As", "Ga", "As", "As", "As", "As", "As", "As", "As", "Ga", "As", "Ga", "Ga", "Ga", "Ga", "Ga", "Ir", "Ir", "Ir", "Ir", "Ir", "Ir", "Ir", "Ir", "Ge", "Ge", "Ge", "Ge", "Ge", "Ge", "Ge", "Ge", "Ge", "Ge", "Ir", "Ir", "Ir", "Ir", "Ir", "Ir", "Ir", "Ir", "Ir", "Ir", "Ge", "Ge", "Ge", "Ge", "Ge", "Ge", "Ge", "Ge", "Ge", "Ge", "Ir", "Ir", "Ir", "Ir", "Ir", "Ir", "Ir", "Ir", "Ir", "Ir", "Ge", "Ge", "Ge", "Ge", "Ge", "Ge", "Ge", "Ge", "Ge", "Ge", "Ir", "Ir", "Ir", "Ir", "Ir", "Ir", "Ir", "Ir", "Ir", "Ir", "Ge", "Ge", "Ge", "Ge", "Ge", "Ge", "Ge", "Ge", "Ge", "Ge"], "cartesian_positions_angstrom": [[-8.951, 0.075, -16.499], [-5.638, 2.492, -16.461], [-8.012, -3.302, -16.407], [-1.616, -2.122, -16.448], [-3.93, -4.422, -16.457], [-3.247, -7.556, -16.423], [-10.192, -5.551, -16.438], [-2.387, 1.24, -16.26], [-7.296, -6.713, -16.279], [-4.714, -0.698, -16.06], [-5.691, -2.847, -15.482], [-3.886, -9.738, -15.477], [-6.712, 0.558, -15.454], [-7.267, 3.894, -15.359], [-4.978, -6.27, -15.096], [-2.01, -4.018, -14.857], [-4.0, 2.653, -14.779], [-9.474, -1.82, -14.793], [-2.562, -0.626, -14.708], [-8.422, -5.157, -14.654], [-4.226, -3.985, -13.776], [-8.384, 0.166, -13.72], [-7.603, -2.944, -13.672], [-10.653, -5.594, -13.615], [-3.733, -8.052, -13.579], [-8.926, 3.528, -13.579], [-5.797, -9.548, -13.673], [-6.641, -7.09, -13.349], [-4.806, -0.35, -13.357], [-2.808, -5.819, -12.92], [-6.979, 2.045, -12.852], [-6.267, -4.761, -12.66], [-9.849, -3.521, -12.455], [-4.563, 2.066, -12.429], [-8.826, -6.837, -12.189], [-2.552, -0.023, -12.158], [-2.859, -2.801, -11.993], [-5.407, -2.306, -11.962], [-8.163, 5.009, -11.898], [-7.606, -1.241, -11.911], [-4.996, -7.599, -11.553], [-5.866, -9.75, -10.326], [-4.44, -0.653, -10.337], [-5.83, 1.42, -10.2], [-2.118, -4.283, -10.084], [-5.975, -4.094, -10.091], [-9.91, -4.015, -9.987], [-8.097, -5.588, -10.054], [-8.015, 0.165, -9.952], [-4.16, -5.725, -9.901], [-11.868, -5.41, -9.682], [-5.955, 2.806, -8.107], [-6.096, -8.567, -8.066], [-2.045, -2.886, -8.044], [-5.992, -2.805, -7.97], [-9.969, -2.728, -7.951], [-8.009, -7.049, -8.067], [-3.979, -1.41, -8.028], [-7.966, -1.339, -7.999], [-8.01, 4.203, -7.989], [-4.056, -7.15, -7.951], [-4.01, 0.0, -6.015], [-6.015, -4.253, -6.015], [-8.019, -5.671, -6.015], [-6.015, 1.418, -6.015], [-4.01, -11.341, -6.015], [-2.005, -4.253, -6.015], [-4.01, -5.671, -6.015], [-2.005, 1.418, -6.015], [-8.019, 0.0, -6.015], [-10.024, -4.253, -6.015], [-6.015, -8.506, -4.01], [-4.01, -1.418, -4.01], [-6.015, -2.835, -4.01], [-8.019, -7.088, -4.01], [-10.024, -2.835, -4.01], [-8.019, 4.253, -4.01], [-2.005, -2.835, -4.01], [-4.01, -7.088, -4.01], [-6.015, 2.835, -4.01], [-8.019, -1.418, -4.01], [-4.01, -5.671, -2.005], [-2.005, 1.418, -2.005], [-4.01, 0.0, -2.005], [-6.015, -4.253, -2.005], [-8.019, 0.0, -2.005], [-10.024, -4.253, -2.005], [0.0, 0.0, -2.005], [-2.005, -4.253, -2.005], [-8.019, -5.671, -2.005], [-6.015, 1.418, -2.005], [-2.005, -2.835, 0.0], [-4.01, -7.088, 0.0], [-6.015, -8.506, 0.0], [-4.01, -1.418, 0.0], [-6.015, 2.835, 0.0], [-8.019, -1.418, 0.0], [-10.024, -2.835, 0.0], [-8.019, 4.253, 0.0], [-6.015, -2.835, 0.0], [-8.019, -7.088, 0.0], [0.0, 0.0, 2.005], [-2.005, -4.253, 2.005], [-4.01, -5.671, 2.005], [-6.015, -9.924, 2.005], [-8.019, -5.671, 2.005], [-6.015, 1.418, 2.005], [-8.019, 0.0, 2.005], [-10.024, -4.253, 2.005], [-4.01, 0.0, 2.005], [-6.015, -4.253, 2.005], [-10.024, -2.835, 4.01], [-8.019, 4.253, 4.01], [-2.005, -2.835, 4.01], [-4.01, -7.088, 4.01], [-6.015, -2.835, 4.01], [-8.019, -7.088, 4.01], [-6.015, 2.835, 4.01], [-8.019, -1.418, 4.01], [-6.015, -8.506, 4.01], [-4.01, -1.418, 4.01], [-8.019, 0.0, 6.015], [-10.024, -4.253, 6.015], [0.0, 0.0, 6.015], [-2.005, -4.253, 6.015], [-4.01, 0.0, 6.015], [-6.015, -4.253, 6.015], [-8.019, -5.671, 6.015], [-6.015, 1.418, 6.015], [-4.01, -5.671, 6.015], [-2.005, 1.418, 6.015], [-3.958, -7.189, 7.906], [-8.089, -7.14, 7.924], [-8.052, 4.254, 8.014], [-4.027, -1.354, 8.048], [-7.984, -1.385, 8.079], [-6.052, -8.44, 7.921], [-6.079, 2.813, 8.05], [-6.0, -2.836, 8.067], [-9.936, -2.871, 8.062], [-2.034, -2.832, 8.068], [-3.956, -5.652, 9.728], [-0.041, 0.191, 9.835], [-8.041, -5.835, 9.945], [-4.082, 0.197, 10.023], [-2.02, 1.594, 9.914], [-6.024, -4.403, 9.99], [-7.91, 0.068, 10.094], [-9.951, -4.269, 10.104], [-2.004, -4.245, 10.11], [-6.093, 1.698, 10.254], [-4.568, -1.608, 11.608], [-3.805, -6.644, 11.994], [-7.004, -1.417, 12.117], [-7.567, -6.908, 12.121], [-5.767, -8.6, 12.111], [-0.554, -0.371, 12.187], [-2.822, -3.324, 12.348], [-6.21, -4.765, 12.514], [-9.788, -3.696, 12.566], [-6.864, 2.885, 12.605], [-4.355, 1.246, 13.362], [-3.996, -5.094, 13.752], [-3.57, -8.092, 13.844], [-7.584, -3.099, 13.765], [-1.038, -2.145, 13.76], [-10.938, -5.551, 13.891], [-5.366, -0.923, 13.87], [-1.753, 1.0, 13.848], [-4.999, 3.67, 13.989], [-8.597, -5.192, 14.734], [-3.007, -0.916, 14.794], [-1.895, -4.214, 14.88], [-9.4, -1.877, 14.917], [-5.368, -3.218, 14.971], [-7.159, -8.743, 15.207], [-5.002, -6.492, 15.511], [-7.274, 3.752, 15.478], [-6.505, 0.325, 15.619], [-3.993, -9.891, 15.644], [-7.331, -6.663, 16.371], [-5.512, 2.407, 16.446], [-8.827, -0.086, 16.479], [-3.208, -7.786, 16.614], [-3.834, -4.526, 16.535], [-1.585, -2.27, 16.576], [-4.72, -1.24, 16.569], [-8.025, -3.511, 16.552], [-10.214, -5.665, 16.655], [-2.304, 0.821, 16.616], [-7.857, 1.943, 17.659], [-0.446, -0.403, 17.726], [-7.019, -1.522, 17.616], [-5.502, -8.349, 17.733], [-6.165, -4.797, 17.606], [-2.586, -5.997, 18.304], [-3.398, -2.634, 18.242], [-9.834, -3.746, 18.278], [-4.24, 0.735, 18.192], [-8.957, -7.143, 18.293], [-4.383, -4.621, 19.32], [-5.2, -1.244, 19.303], [-3.582, -8.001, 19.354], [-5.948, 2.183, 19.25], [-10.744, -5.786, 19.432], [-8.285, 0.022, 19.273], [-1.07, -2.235, 19.426], [-7.506, -3.398, 19.332], [-1.855, 1.056, 19.341], [-6.672, -6.738, 19.261], [-2.057, -4.228, 20.429], [-2.897, -0.892, 20.411], [-9.255, -1.975, 20.439], [-3.586, 2.548, 20.388], [-8.467, -5.381, 20.432], [-4.846, -6.509, 21.024], [-5.675, -3.149, 21.026], [-4.058, -9.93, 21.013], [-6.488, 0.309, 20.976], [-7.236, 3.693, 21.095], [-3.864, -4.529, 22.107], [-4.728, -1.115, 22.053], [-3.072, -7.947, 22.144], [-5.452, 2.267, 22.039], [-10.278, -5.598, 22.186], [-8.833, -0.032, 22.07], [-1.551, -2.323, 22.26], [-7.992, -3.55, 22.131], [-2.352, 0.966, 22.079], [-7.164, -6.845, 22.061], [-7.839, 1.921, 23.255], [-0.519, -0.347, 23.22], [-7.059, -1.472, 23.051], [-5.388, -8.324, 23.107], [-6.196, -4.88, 23.231], [-2.6, -6.075, 23.801], [-3.462, -2.607, 23.765], [-9.839, -3.718, 23.869], [-4.241, 0.763, 23.725], [-8.955, -7.149, 23.744]]}}], "notes_on_the_results": {"notes": ["in 1 of its 4 cells the two crystals have mixed, so the interface isn't abrupt: the barrier there is that of the mixed layer found, and not of the contact's own crystal and face, and the interface energy includes the heat of that reaction, as far as this thin cell and short search let it go", "the search could add or remove atoms at the chemical potentials given, as if from a reservoir, and the interface energy includes what that gained; had the two crystals been their only source, with pure elements left over, the same cells would give 1.01 J/m², or less if those elements reacted in turn", "the calculated gap is 0.2 to 0.4 eV narrower than the measured one"]}, "run_times": ["structure search with the learned potential PET-MAD, 6 runs (148 to 275 atoms): 824 to 1,377 s each on 16 vCPUs (AMD EPYC).", "r²SCAN relaxation in our DFT code, 2 runs (148 to 177 atoms): 386 to 710 s each on 16 vCPUs (AMD EPYC, Intel Xeon).", "r²SCAN single point in our DFT code (148 atoms): 636 s on 60 vCPUs (AMD EPYC).", "r²SCAN relaxation in our DFT code, 2 runs (201 to 240 atoms): 528 to 637 s each on 60 vCPUs (AMD EPYC).", "r²SCAN single point in our DFT code, 3 runs (177 to 240 atoms): 190 to 421 s each on 60 vCPUs (AMD EPYC)."]}